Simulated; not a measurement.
{"title": "Diffusion of In through Hf, by vacancies", "series": ["Guests in Hf, on the host's site", "In in elemental metals, on the host's site"], "method": "Plane-wave PAW DFT in our DFT code, in a neutral periodic cell of the ideal crystal, of fixed size, at 0 K, with no zero-point energy or spin–orbit coupling. The learned potential PET-MAD-S 1.6 proposed starting structures, and gives none of the values. r²SCAN relaxed them with quicker settings: a 2×2×2 k-mesh, a smearing of 0.2 eV, coarser grids, larger cores for a host's late metals, and plane waves that fade out around 390 eV. r²SCAN's energies are single points at those structures, on a 5×5×5 mesh (interpolated from a coarser one) with that cutoff at 390 eV and a search for lower electronic and magnetic states, and are extrapolated from a smearing of 0.1 eV to none. PBEsol, RPBE and optB86b-vdW gave single points on the coarse mesh, with spin only where r²SCAN has moments and with those structures stretched to each one's own lattice, and take r²SCAN's correction for the mesh.", "search": "The potential found 7 forms and tried 38 paths between them. r²SCAN then made 8 relaxations, screened the saddles that could matter by single points, and made 11 climbing-image elastic bands, from bent starts. No saddle's vibrations were calculated. The search allows one vacancy, within 5.7 Å of the guest, and at most one host atom on a wrong site, so it leaves out clusters of vacancies. This is diffusion through the perfect lattice, while in a real film grain boundaries are often much faster.", "definitions": "The migration barrier is the highest saddle of the lowest path found on which the guest can travel without end, over the defect's lowest form. The pair has to travel as a whole, so the vacancy must also get round the guest, or leave it and come back. A binding energy is positive where the two attract. The activation energies are the highest saddle over the lone guest on its site, with and without the cost of making the vacancy, and hold at low temperature while few guests are paired. But where a vacancy costs less than the binding energy, most guests on these sites are paired in equilibrium, so the one with equilibrium vacancies counts from the pair, and equals the migration barrier. Clusters aren't allowed for. A guest that prefers another sort of site has to pay that difference too. A removed host atom joins the host. A relaxation volume is by how much the defect would swell the crystal at a fixed shape (which the bulk modulus also assumes), and directions are on the conventional cell's three axes.", "known_errors": "Against measurements, the main method's activation energies were 7% off on average (0.23 eV, and at worst 32% too low, for Pt in Pt) for self-diffusion in 9 metals, and 6% off on average (0.22 eV, and at worst 17% too high, for Al in Zr) for 14 solutes in Ni, W, Ti and Zr. Differences between guests in one host were off by 0.28 eV, which is 74% of their mean size, and 10 of the 11 over 0.3 eV had the right sign. That misses our mark for the differences. The barrier wasn't checked apart from the other terms. In tests, a final mesh 1.6 times as dense moved 9 barriers by 0.01 eV on average (0.4% of their size, and 0.03 eV at most), and 21 vacancies' formation energies by 0.03 eV on average (1.4% of their size, and 0.13 eV at most). Cells of twice the size moved 14 barriers by 0.09 eV on average (3.0% of their size, and 0.39 eV at most), and 12 vacancies' formation energies by 0.07 eV on average (2.3% of their size, and 0.29 eV at most). VASP in our DFT code's place moved 7 barriers by 0.01 eV on average (0.3% of their size, and 0.02 eV at most), and 4 vacancies' formation energies by 0.01 eV on average (0.3% of their size, and 0.02 eV at most). The search can miss a lower path or form. Of 53 routes that a test searched again, twice as hard and with other potentials, 4 ended with a saddle or a resting form over 0.1 eV lower, and 2 with one that much higher, by up to 23% of the barrier. Binding energies are less sure in proportion. The denser mesh moved 7 of them by 0.03 eV on average (9% of their size, and 0.06 eV at most), and the larger cells moved 10 by 0.04 eV (10%, and 0.14 eV at most).", "host": {"name": "Hf", "structure": "hexagonal close-packed", "space_group": "P6_3/mmc (194)", "r²SCAN lattice constants, Å": [3.199, 3.199, 5.047], "r²SCAN bulk modulus, GPa": 110, "supercell": "96 sites, at least 12.79 Å from their images"}, "values": {"migration barrier, eV": {"r²SCAN": 1.1, "PBEsol": 0.96, "RPBE": 0.9, "optB86b-vdW": 0.92}, "vacancy's formation energy, eV": {"r²SCAN": 2.52, "PBEsol": 2.35, "RPBE": 2.24, "optB86b-vdW": 2.32}, "activation energy with equilibrium vacancies, eV": {"r²SCAN": 3.5, "PBEsol": 3.24, "RPBE": 3.05, "optB86b-vdW": 3.15}, "binding energy of the lowest pair, eV": {"r²SCAN": 0.12, "PBEsol": 0.08, "RPBE": 0.1, "optB86b-vdW": 0.09}, "activation energy at a fixed concentration of vacancies, eV": {"r²SCAN": 0.98, "PBEsol": 0.89, "RPBE": 0.8, "optB86b-vdW": 0.83}, "r²SCAN binding energy of a pair 5.54 Å apart, partly with the quicker settings, eV": -0.04, "the path's highest hop that moves the guest": {"in which": "the guest moves 3.0 Å", "its top over the lowest pair, eV": {"r²SCAN": 1.1, "PBEsol": 0.96, "RPBE": 0.9, "optB86b-vdW": 0.92}}, "directions": "That barrier is for travel within the (0 0 1) plane or any equivalent. A vacancy that goes further than 5.7 Å from the guest wasn't tried, and might open more directions at that barrier.", "migration barrier in all three dimensions (an upper bound), eV": {"r²SCAN": 1.13, "PBEsol": 1.0, "RPBE": 1.03, "optB86b-vdW": 1.01}, "agreement": "r²SCAN, PBEsol, RPBE and optB86b-vdW put the migration barrier from 0.90 to 1.10 eV, a spread of 18% of r²SCAN's value."}, "rates": {"about": "Each is log₁₀ of a rate in s⁻¹, as ν exp(−E/kT) with that functional's energy. ν is 2.3 THz, the frequency in a sine-shaped well of the limiting hop's r²SCAN height, length and mass. That leaves out the entropy and the number of equivalent hops, which can add two or more decades, and an error of 0.1 eV is 0.75 decades at 400 °C.", "one pair's passages over the highest saddle": {"100 °C": {"r²SCAN": -2.4, "PBEsol": -0.7, "RPBE": 0.2, "optB86b-vdW": -0.0}, "400 °C": {"r²SCAN": 4.1, "PBEsol": 5.1, "RPBE": 5.6, "optB86b-vdW": 5.5}, "800 °C": {"r²SCAN": 7.2, "PBEsol": 7.8, "RPBE": 8.1, "optB86b-vdW": 8.0}}, "one guest atom's, with equilibrium vacancies": {"100 °C": {"r²SCAN": -34.9, "PBEsol": -31.4, "RPBE": -28.8, "optB86b-vdW": -30.2}, "400 °C": {"r²SCAN": -13.9, "PBEsol": -11.9, "RPBE": -10.5, "optB86b-vdW": -11.2}, "800 °C": {"r²SCAN": -4.1, "PBEsol": -2.9, "RPBE": -2.0, "optB86b-vdW": -2.4}}}, "the lowest form, in r²SCAN": {"form": "The guest is on a site of Hf, 0.06 Å from its centre. Empty site: Hf (3.1 Å from the guest).", "guest's nearest atoms' distances, Å": {"Hf": [3.1, 3.1, 3.12, 3.13, 3.13, 3.18, 3.18, 3.2, 3.2, 3.21, 3.21]}, "guest's moment, μB": 0.0, "relaxation volume, Å³": -9.2, "atoms around the guest (x y z from it, Å)": "Hf -1.58 -0.95 2.48; Hf 0.03 1.85 2.48; Hf 1.59 -0.92 -2.53; Hf 1.53 -2.74 0.00; Hf 3.13 0.05 0.00; Hf -1.62 -0.91 -2.58; Hf -0.02 1.86 -2.58; Hf 1.59 2.78 -0.07; Hf -1.61 -2.77 -0.07; Hf -3.21 0.04 -0.04; Hf -1.64 2.76 -0.04"}, "the highest saddle, in r²SCAN": {"on a hop in which": "the guest moves 3.0 Å", "guest's nearest atoms' distances, Å": {"Hf": [2.91, 2.91, 2.91, 2.91, 3.49, 3.49, 3.49, 3.49]}, "guest's moment, μB": 0.0, "relaxation volume, Å³": -6.4, "atoms around the guest (x y z from it, Å)": "Hf 2.55 0.44 -1.33; Hf -0.89 2.43 1.33; Hf -2.55 -0.44 1.33; Hf 0.89 -2.43 -1.33; Hf -2.32 -2.28 -1.26; Hf -0.82 -3.15 1.26; Hf 0.82 3.15 -1.26; Hf 2.32 2.28 1.26"}, "path": {"about": "Energies here are r²SCAN's with the quicker settings, over form A, which is the lowest with the final ones. These hops can be repeated without end, and each round advances the guest by 1.6 Å along [0 1 0] on average.", "forms": {"A": {"energy, eV": 0.0, "form": "The guest is on a site of Hf, 0.06 Å from its centre. Empty site: Hf (3.1 Å from the guest)."}}, "hops": [{"from": "A", "to": "A", "in which": "the guest moves 3.0 Å", "top, eV": 1.09}, {"from": "A", "to": "A", "in which": "an atom of Hf moves 3.11 Å", "top, eV": 0.85}]}, "run_times": ["r²SCAN relaxation of the perfect supercell, in our DFT code (96 atoms): 105 s on 16 vCPUs (AMD EPYC).", "r²SCAN single points at the full cutoff, on the fine mesh with a search for lower electronic states, and on the coarse mesh, in our DFT code, 2 runs (95 to 96 atoms): 1,105 to 1,167 s each on 32 vCPUs (AMD EPYC).", "single points in PBEsol, RPBE, optB86b-vdW, in our DFT code, 2 runs (95 to 96 atoms): 333 to 343 s each on 8 vCPUs (AMD EPYC).", "relaxations of a reference crystal or molecule in each functional, in our DFT code, 4 runs (2 atoms): 8 to 25 s each on 8 vCPUs (AMD EPYC).", "a search for forms and paths with the learned potential PET-MAD-S 1.6, which only proposes structures (95 atoms): 263 s on 8 vCPUs (AMD EPYC).", "a stretch of the search for the lowest path, which is many r²SCAN relaxations and elastic bands, in our DFT code (95 atoms): 359 s on one H100.", "r²SCAN single points at the full cutoff, on the fine mesh with a search for lower electronic states, and on the coarse mesh, in our DFT code, 9 runs (95 to 96 atoms): 49 to 108 s each on one H100.", "single points in PBEsol, RPBE, optB86b-vdW, in our DFT code, 2 runs (95 to 96 atoms): 15 to 130 s each on one H100.", "a search for single sites' forms with the learned potential PET-MAD-S 1.6, which only proposes structures, 2 runs (95 to 96 atoms): 54 to 109 s each on 4 vCPUs (AMD EPYC).", "r²SCAN relaxations of one site, in our DFT code, 2 runs (95 to 96 atoms): 364 to 458 s each on 8 vCPUs (AMD EPYC, AMD EPYC 9755)."]}